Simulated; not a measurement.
{"case": "Al in place of Si at the interface of NiSi₂(001) on Si(001)", "method": "The results below are calculated by density functional theory, and not measured. Each follows the name of its functional. The learned potential PET-MAD relaxed 227 starting structures. From its lowest and displacements of the best, r²SCAN in our DFT code (PAW, 500 eV, Gaussian smearing of 0.1 eV) relaxed 13 to 0.02 eV/Å on a shifted 3×3 k-mesh, and gave the listed sites' values on 6×6. The slab has a dipole correction. Its two ends are held, at the distance that PET-MAD's relaxation or else the clean cell gave, unless r²SCAN's stress across it was over 0.3 GPa and so reset that. HSE06, also in our DFT code, ran on the whole cell at r²SCAN's structures. Its value is its difference from r²SCAN on 4×4, added to r²SCAN's. Taking that on 3×3 instead moves the energies and shifts that are given by up to 0.04 eV. For 5 of HSE06's sites our DFT code warned that a state with a gap or unpaired electrons might lie lower, which wasn't pursued. Band edges are the bulk crystal's in the same functional, placed in the cell by the potential at its atoms. For the lower density, only each region's lowest site, and any undistorted rival of a distorted one, were relaxed again by r²SCAN in a wider cell, with spin where they had it and values on 3×3. The meshes leave a change of under about 0.03 eV between the densities unresolved. A site has spin only where a moment is given. Nothing has spin–orbit coupling.", "check_against_measurements": "This method failed its check against measurements: r²SCAN missed 14 segregation and partition energies at silicides and germanides by 0.46 eV (root mean square), against 0.28 eV for guessing zero, though nearly all of those rest on one study each and about half weren't at equilibrium. Its shifts at the lowest site missed 22 measured changes in the effective barrier, mostly at unknown densities of dopant, by 0.26 eV, against 0.29 eV for guessing no change, and had the right sign for only 11 of the 15 that were 0.1 eV or more. No measurement tested the segregation energy from the semiconductor's interior, which site is lowest, the barriers themselves, or any value in HSE06 or at the lower density.", "numerical_checks": "In 24 cases at contacts, r²SCAN single points in VASP came within 0.08 eV of our DFT code's for one segregation energy each and any shift, and a finer k-mesh moved those by up to 0.04 eV. A longer search found no lower site for that energy but for a form of Se in Si that only a dense sheet can take. A slab thinner by a fifth moved four dopants' energies at one contact by up to 0.07 eV from the semiconductor's interior and 0.13 eV from the metal's.", "limits": "This is one ordered interface at 0 K, with one dopant atom in each cell. It has no steps, dislocations, vacancies, clusters or second phases, which can dominate a real sample, and nothing tests whether so much of the dopant would dissolve.", "interface": "Calculated figures here are r²SCAN's, unless another method is named. NiSi₂ (fluorite type, space group Fm-3m, with a = 5.39 Å before straining) is laid with its (001) face on Si(001), and its [1 0 0] direction along the semiconductor's [1 0 0]. The semiconductor has r²SCAN's own lattice, and the contact is strained to fit it, by +1.1% both along that direction and across it. The Si ends in a plane of 4 Si, with 2 bonds between those atoms. The next plane has 4 Ni, and the one over it 8 Si. The bonds from the semiconductor to the contact, up to 1.2 times the sum of the covalent radii, are 12 Si–Ni of 2.35 to 2.36 Å and 4 Si–Si of 2.52 Å. Each Ni atom at the interface has seven Si neighbours. The slab has 30 Å of the semiconductor under 16 Å of the contact. The contact's far face is held on the strained crystal's sites, and is bare. Hydrogen closes every bond of the semiconductor's far face. The learned potential PET-MAD searched over where each crystal ends and how the two lie, with single atoms of Ni and Si added or removed, and r²SCAN relaxed 7 of its lowest structures. The lowest of those was taken. Short anneals with that potential then found no lower arrangement of the same atoms. The search may have missed a lower structure, and kept only abrupt ones, so any mixing or further reaction of the two crystals is left out. The structure wasn't compared with a measured one.", "definitions": "The segregation energy is that of the cell with Al on the lowest site found at the interface, less that with it on the lowest found in one side's interior, both in place of Si. It is negative where the dopant prefers the interface, which reaches from about 3.8 Å under the boundary to 3.8 Å over it. The boundary is the height at which Si, below, meets NiSi₂. The energies in sites count from that lowest site at the interface. Every cell is neutral and has one dopant, so in an interior too the dopants form a sheet. Its carriers can pass to the other side, 1 to 2 nm away, so that reference isn't a bulk crystal's at a set Fermi level. The shift is the doped cell's barrier for electrons less the clean cell's, from the electrostatic potential at the deep atoms of each side, so that it includes any band bending in the first 1 to 2 nm. The barrier for holes changes by as much the other way. A barrier lies between the Fermi level and a band edge of bulk Si, and is negative where the Fermi level is in that band. Al was also tried in place of Ni or as an interstitial, with DFT only where the potential put that near the lowest. Sites that replace different atoms are compared at the chemical potentials that the crystals Si and NiSi₂ set.", "warnings": ["Some of these results are doubtful; see the notes after them."], "dopant_density_in_1e14_per_cm2": 1.69, "segregation_energy_eV": {"from the interior of Si": {"r2SCAN": -1.68, "HSE06": -1.92}, "from the interior of NiSi₂": {"r2SCAN": 0.21, "HSE06": 0.18}}, "electron_barrier_shift_eV": {"r2SCAN": 0.06, "HSE06": 0.06}, "lowest_site_at_the_interface": {"relaxed_in": "r2SCAN", "place": "the second atomic layer of NiSi₂", "sort": "in place of Si", "height_over_the_boundary_A": 1.9, "neighbours": "4 Ni at 2.38 to 2.44 Å and 4 Si at 2.56 to 2.69 Å", "replaces_atom": 102}, "partition_energy_eV": {"inside NiSi₂ less inside Si": {"r2SCAN": -1.89, "HSE06": -2.11}}, "barriers_eV": {"r2SCAN": {"clean": {"for electrons": 0.22, "for holes": 0.56}, "doped": {"for electrons": 0.28, "for holes": 0.5}}, "HSE06": {"clean": {"for electrons": 0.33, "for holes": 0.82}, "doped": {"for electrons": 0.39, "for holes": 0.76}}}, "at_a_lower_density_in_r2SCAN": {"dopant_density_in_1e14_per_cm2": 0.84, "segregation_energy_eV": {"from the interior of Si": -1.68, "from the interior of NiSi₂": 0.14}, "electron_barrier_shift_eV": 0.02, "neighbours_at_the_interface": "4 Ni at 2.37 to 2.46 Å and 4 Si at 2.55 to 2.69 Å"}, "sites": [{"relaxed_in": "r2SCAN", "place": "the interior of Si", "sort": "in place of Si", "height_over_the_boundary_A": -16.7, "neighbours": "4 Si at 2.42 Å", "replaces_atom": 43, "counts_as_the_interface": false, "energy_eV": {"r2SCAN": 1.68, "HSE06": 1.92}, "raises_the_upper_ends_levels_against_the_lowers_by_eV": {"r2SCAN": -0.59}}, {"relaxed_in": "r2SCAN", "place": "the seventh atomic layer of Si", "sort": "in place of Si", "height_over_the_boundary_A": -8.6, "neighbours": "4 Si at 2.41 to 2.42 Å", "replaces_atom": 60, "counts_as_the_interface": false, "energy_eV": {"r2SCAN": 1.56}, "raises_the_upper_ends_levels_against_the_lowers_by_eV": {"r2SCAN": -0.55}}, {"relaxed_in": "r2SCAN", "place": "the third atomic layer of Si", "sort": "in place of Si", "height_over_the_boundary_A": -3.1, "neighbours": "4 Si at 2.40 to 2.41 Å", "replaces_atom": 90, "counts_as_the_interface": true, "energy_eV": {"r2SCAN": 1.13, "HSE06": 1.19}, "electron_barrier_shift_eV": {"r2SCAN": 0.49, "HSE06": 0.6}}, {"relaxed_in": "r2SCAN", "place": "the first atomic layer of Si", "sort": "in place of Si", "height_over_the_boundary_A": -0.6, "neighbours": "4 Si at 2.43 to 2.58 Å and 2 Ni at 2.43 Å", "replaces_atom": 88, "counts_as_the_interface": true, "energy_eV": {"r2SCAN": 0.73}, "electron_barrier_shift_eV": {"r2SCAN": 0.15}}, {"relaxed_in": "r2SCAN", "place": "the second atomic layer of NiSi₂", "sort": "in place of Si", "height_over_the_boundary_A": 1.7, "neighbours": "4 Ni at 2.36 to 2.47 Å", "replaces_atom": 110, "counts_as_the_interface": true, "energy_eV": {"r2SCAN": 0.26}, "electron_barrier_shift_eV": {"r2SCAN": -0.01}}, {"relaxed_in": "r2SCAN", "place": "the second atomic layer of NiSi₂", "sort": "in place of Si", "height_over_the_boundary_A": 1.8, "neighbours": "4 Ni at 2.37 to 2.43 Å", "replaces_atom": 103, "counts_as_the_interface": true, "energy_eV": {"r2SCAN": 0.11, "HSE06": 0.1}, "electron_barrier_shift_eV": {"r2SCAN": -0.02, "HSE06": -0.03}}, {"relaxed_in": "r2SCAN", "place": "the second atomic layer of NiSi₂", "sort": "in place of Si", "height_over_the_boundary_A": 1.9, "neighbours": "4 Ni at 2.38 to 2.44 Å and 4 Si at 2.56 to 2.69 Å", "replaces_atom": 102, "counts_as_the_interface": true, "energy_eV": {"r2SCAN": 0.0, "HSE06": 0.0}, "electron_barrier_shift_eV": {"r2SCAN": 0.06, "HSE06": 0.06}}, {"relaxed_in": "r2SCAN", "place": "the interior of NiSi₂", "sort": "in place of Si", "height_over_the_boundary_A": 9.7, "neighbours": "4 Ni at 2.37 to 2.39 Å and 2 Si at 2.63 to 2.64 Å", "replaces_atom": 132, "counts_as_the_interface": false, "energy_eV": {"r2SCAN": -0.21, "HSE06": -0.18}}], "change_in_an_electrons_potential_energy": {"about": "In r²SCAN, with the dopant on that lowest site: the median over the other atoms in slices of 4 Å, against the deep atoms of Si.", "height_over_the_boundary_A": [-30, -26, -22, -18, -14, -10, -6, -2, 2, 6, 10, 14, 16], "eV": [0.0, 0.0, 0.0, 0.0, 0.0, 0.0, 0.0, 0.0, 0.03, -0.03, -0.06, -0.07, -0.07]}, "structures": {"about": "Cartesian positions in Å, both relaxed in r²SCAN. The doped one has the lowest site at the interface, and began from PET-MAD's relaxed structure. Atoms count from 1.", "cell": [[7.6993, 0.0, 0.0], [0.0, 7.6993, 0.0], [0.0, 0.0, 61.0305]], "boundary_z": 38.14, "held_atoms": [1, 2, 9, 10, 17, 18, 25, 26, 33, 34, 35, 36, 37, 38, 39, 40, 138, 139, 140, 150, 151, 152, 162, 163, 164, 174, 175, 176], "clean": ["Si 1.605 5.766 7.875", "Si 1.954 7.692 9.158", "Si 3.874 3.843 10.519", "Si 3.837 5.768 11.878", "Si 5.762 1.918 13.238", "Si 5.764 3.843 14.598", "Si 7.689 7.693 15.960", "Si 7.689 1.918 17.321", "Si 1.605 1.918 7.873", "Si 1.954 3.842 9.160", "Si 3.874 7.692 10.517", "Si 3.837 1.917 11.878", "Si 5.762 5.768 13.238", "Si 5.764 7.693 14.599", "Si 7.689 3.843 15.959", "Si 7.689 5.768 17.320", "Si 5.455 5.767 7.873", "Si 5.803 7.692 9.158", "Si 0.024 3.843 10.519", "Si 7.687 5.768 11.878", "Si 1.912 1.918 13.238", "Si 1.915 3.843 14.598", "Si 3.840 7.693 15.960", "Si 3.839 1.918 17.321", "Si 5.455 1.919 7.874", "Si 5.803 3.843 9.160", "Si 0.025 7.692 10.517", "Si 7.687 1.918 11.877", "Si 1.912 5.768 13.238", "Si 1.915 7.693 14.599", "Si 3.840 3.843 15.959", "Si 3.839 5.768 17.320", "H 0.132 5.765 7.675", "H 2.170 5.764 6.501", "H 2.172 1.920 6.500", "H 0.132 1.916 7.671", "H 3.982 5.768 7.669", "H 6.023 5.765 6.500", "H 3.982 1.919 7.673", "H 6.021 1.920 6.501", "Si 1.915 5.768 18.681", "Si 1.914 7.693 20.042", "Si 3.839 3.845 21.403", "Si 3.839 5.769 22.766", "Si 5.764 1.919 24.123", "Si 5.764 3.841 25.486", "Si 7.689 -0.001 26.847", "Si 7.689 1.920 28.216", "Si 1.914 5.770 29.558", "Si 1.915 7.683 30.930", "Si 3.839 3.857 32.290", "Si 1.915 1.919 18.682", "Si 1.914 3.844 20.042", "Si 3.839 7.692 21.403", "Si 3.839 1.919 22.762", "Si 5.764 5.769 24.128", "Si 5.764 7.696 25.486", "Si 7.689 3.841 26.847", "Si 7.689 5.769 28.200", "Si 1.914 1.920 29.580", "Si 1.915 3.857 30.930", "Si 3.839 7.684 32.290", "Si 5.764 5.768 18.681", "Si 5.764 7.692 20.042", "Si 7.689 3.845 21.403", "Si 7.689 5.769 22.766", "Si 1.914 1.919 24.123", "Si 1.914 3.841 25.486", "Si 3.839 -0.001 26.847", "Si 3.839 1.920 28.216", "Si 5.764 5.770 29.558", "Si 5.764 7.683 30.930", "Si 7.689 3.857 32.290", "Si 5.764 1.919 18.682", "Si 5.764 3.844 20.042", "Si 7.689 7.692 21.403", "Si 7.689 1.919 22.762", "Si 1.914 5.769 24.128", "Si 1.914 7.696 25.486", "Si 3.839 3.841 26.847", "Si 3.839 5.769 28.200", "Si 5.764 1.920 29.580", "Si 5.764 3.857 30.930", "Si 7.689 7.684 32.290", "Si 3.840 5.770 33.678", "Si 5.764 1.921 34.971", "Si 5.764 3.827 36.367", "Si 7.689 0.737 37.565", "Si 3.839 1.921 33.624", "Si 5.764 5.771 35.049", "Si 5.764 0.015 36.367", "Si 7.689 3.105 37.565", "Si 7.689 5.770 33.678", "Si 1.915 1.921 34.971", "Si 1.915 3.827 36.367", "Si 3.840 0.737 37.565", "Si 7.689 1.921 33.624", "Si 1.915 5.771 35.049", "Si 1.915 0.015 36.367", "Si 3.840 3.104 37.565", "Ni 1.915 0.035 38.733", "Si 3.840 7.684 39.985", "Si 1.915 1.921 40.026", "Ni 7.689 5.771 41.336", "Si 1.915 5.771 42.599", "Si 7.689 7.688 42.652", "Ni 5.764 3.857 43.964", "Ni 1.915 3.807 38.733", "Si 3.840 3.857 39.985", "Si 1.915 5.770 39.889", "Ni 7.689 1.921 41.373", "Si 1.915 1.921 42.646", "Si 7.689 3.854 42.652", "Ni 5.764 7.684 43.964", "Ni 5.764 0.035 38.733", "Si 7.689 7.684 39.985", "Si 5.764 1.921 40.026", "Ni 3.840 5.771 41.336", "Si 5.764 5.771 42.599", "Si 3.840 7.688 42.652", "Ni 1.915 3.857 43.964", "Ni 5.764 3.807 38.733", "Si 7.689 3.857 39.985", "Si 5.765 5.770 39.889", "Ni 3.840 1.921 41.373", "Si 5.764 1.921 42.646", "Si 3.840 3.854 42.652", "Ni 1.915 7.684 43.964", "Si 7.689 3.852 45.272", "Si 5.765 5.771 45.273", "Ni 3.840 1.921 46.573", "Si 5.765 1.921 47.893", "Si 3.840 3.845 47.899", "Ni 1.915 -0.001 49.179", "Si 3.840 7.697 50.515", "Si 1.915 1.921 50.517", "Ni 7.690 5.771 51.781", "Si 1.915 5.771 53.204", "Si 7.689 7.696 53.204", "Ni 5.765 3.846 54.531", "Si 7.689 7.689 45.272", "Si 5.764 1.921 45.265", "Ni 3.840 5.771 46.588", "Si 5.765 5.771 47.899", "Si 3.840 7.696 47.899", "Ni 1.915 3.843 49.179", "Si 3.840 3.844 50.515", "Si 1.915 5.771 50.514", "Ni 7.690 1.921 51.784", "Si 1.915 1.921 53.204", "Si 7.689 3.846 53.204", "Ni 5.765 7.695 54.531", "Si 3.840 3.852 45.272", "Si 1.915 5.771 45.273", "Ni 7.689 1.921 46.573", "Si 1.915 1.921 47.893", "Si 7.689 3.845 47.899", "Ni 5.765 -0.001 49.179", "Si 7.689 7.697 50.515", "Si 5.765 1.921 50.517", "Ni 3.840 5.771 51.781", "Si 5.765 5.771 53.204", "Si 3.840 7.696 53.204", "Ni 1.915 3.846 54.531", "Si 3.840 7.689 45.272", "Si 1.915 1.921 45.265", "Ni 7.689 5.771 46.588", "Si 1.915 5.771 47.899", "Si 7.689 7.696 47.899", "Ni 5.765 3.843 49.179", "Si 7.689 3.844 50.515", "Si 5.765 5.771 50.514", "Ni 3.840 1.921 51.784", "Si 5.765 1.921 53.204", "Si 3.840 3.846 53.204", "Ni 1.915 7.695 54.531"], "doped": ["Si 1.605 5.766 7.814", "Si 1.954 7.692 9.097", "Si 3.874 3.844 10.459", "Si 3.837 5.770 11.818", "Si 5.762 1.922 13.179", "Si 5.765 3.847 14.540", "Si 7.690 7.699 15.902", "Si 7.690 1.925 17.263", "Si 1.605 1.918 7.812", "Si 1.954 3.842 9.099", "Si 3.874 7.694 10.457", "Si 3.837 1.920 11.818", "Si 5.762 5.772 13.179", "Si 5.765 7.697 14.540", "Si 7.690 3.849 15.901", "Si 7.690 5.774 17.262", "Si 5.455 5.767 7.812", "Si 5.803 7.692 9.097", "Si 0.025 3.845 10.459", "Si 7.687 5.770 11.818", "Si 1.913 1.922 13.179", "Si 1.915 3.847 14.540", "Si 3.840 7.699 15.901", "Si 3.840 1.925 17.263", "Si 5.455 1.919 7.814", "Si 5.803 3.843 9.100", "Si 0.025 7.694 10.457", "Si 7.687 1.920 11.818", "Si 1.913 5.772 13.179", "Si 1.915 7.697 14.540", "Si 3.840 3.849 15.901", "Si 3.840 5.774 17.262", "H 0.132 5.765 7.614", "H 2.170 5.764 6.440", "H 2.172 1.920 6.439", "H 0.132 1.916 7.610", "H 3.982 5.768 7.608", "H 6.023 5.765 6.440", "H 3.982 1.919 7.612", "H 6.021 1.920 6.440", "Si 1.915 5.776 18.624", "Si 1.916 7.701 19.986", "Si 3.840 3.854 21.347", "Si 3.841 5.779 22.711", "Si 5.766 1.931 24.068", "Si 5.766 3.853 25.433", "Si 7.691 0.012 26.793", "Si 7.691 1.933 28.163", "Si 1.917 5.786 29.505", "Si 1.916 7.698 30.880", "Si 3.841 3.873 32.236", "Si 1.915 1.926 18.625", "Si 1.916 3.852 19.986", "Si 3.840 7.702 21.348", "Si 3.841 1.929 22.707", "Si 5.765 5.780 24.073", "Si 5.766 7.709 25.432", "Si 7.691 3.854 26.794", "Si 7.691 5.784 28.147", "Si 1.916 1.934 29.528", "Si 1.917 3.873 30.875", "Si 3.841 7.700 32.242", "Si 5.765 5.776 18.624", "Si 5.765 7.701 19.986", "Si 7.690 3.854 21.347", "Si 7.690 5.779 22.711", "Si 1.916 1.931 24.068", "Si 1.916 3.853 25.433", "Si 3.841 0.013 26.793", "Si 3.841 1.933 28.164", "Si 5.766 5.786 29.505", "Si 5.767 7.698 30.881", "Si 7.691 3.875 32.235", "Si 5.765 1.926 18.625", "Si 5.765 3.852 19.986", "Si 7.690 7.702 21.348", "Si 7.690 1.929 22.707", "Si 1.916 5.780 24.073", "Si 1.916 7.709 25.432", "Si 3.841 3.854 26.795", "Si 3.841 5.784 28.147", "Si 5.766 1.934 29.528", "Si 5.766 3.873 30.875", "Si 7.691 7.699 32.244", "Si 3.841 5.785 33.628", "Si 5.768 1.945 34.920", "Si 5.760 3.845 36.333", "Si 7.691 0.765 37.515", "Si 3.842 1.940 33.573", "Si 5.765 5.785 35.004", "Si 5.764 0.037 36.310", "Si 7.691 3.127 37.526", "Si 7.691 5.783 33.631", "Si 1.915 1.945 34.920", "Si 1.923 3.845 36.333", "Si 3.842 0.737 37.543", "Si 7.691 1.943 33.570", "Si 1.918 5.785 35.004", "Si 1.919 0.037 36.310", "Si 3.842 3.107 37.540", "Ni 1.872 0.032 38.661", "Al 3.842 7.663 39.985", "Si 1.933 1.908 40.000", "Ni 7.691 5.762 41.320", "Si 1.911 5.754 42.597", "Si 7.691 7.685 42.634", "Ni 5.784 3.848 43.983", "Ni 1.916 3.810 38.704", "Si 3.842 3.845 39.970", "Si 1.929 5.774 39.880", "Ni 7.691 1.922 41.349", "Si 1.911 1.923 42.644", "Si 7.691 3.846 42.648", "Ni 5.771 7.678 43.955", "Ni 5.812 0.031 38.661", "Si 7.691 7.676 39.958", "Si 5.750 1.908 39.999", "Ni 3.842 5.711 41.368", "Si 5.772 5.754 42.597", "Si 3.841 7.683 42.640", "Ni 1.899 3.848 43.984", "Ni 5.768 3.810 38.704", "Si 7.691 3.854 39.959", "Si 5.754 5.774 39.880", "Ni 3.842 1.958 41.399", "Si 5.773 1.923 42.644", "Si 3.841 3.843 42.687", "Ni 1.911 7.678 43.955", "Si 7.691 3.846 45.292", "Si 5.773 5.769 45.272", "Ni 3.841 1.911 46.565", "Si 5.763 1.914 47.890", "Si 3.841 3.840 47.891", "Ni 1.920 -0.005 49.183", "Si 3.841 7.696 50.518", "Si 1.917 1.919 50.516", "Ni 7.690 5.769 51.778", "Si 1.915 5.771 53.204", "Si 7.689 7.696 53.204", "Ni 5.765 3.846 54.531", "Si 7.691 7.682 45.268", "Si 5.773 1.910 45.266", "Ni 3.841 5.768 46.579", "Si 5.763 5.770 47.897", "Si 3.841 7.690 47.895", "Ni 1.919 3.839 49.176", "Si 3.841 3.843 50.514", "Si 1.917 5.766 50.513", "Ni 7.690 1.921 51.782", "Si 1.915 1.921 53.204", "Si 7.689 3.846 53.204", "Ni 5.765 7.695 54.531", "Si 3.841 3.846 45.271", "Si 1.909 5.769 45.272", "Ni 7.691 1.906 46.583", "Si 1.919 1.914 47.890", "Si 7.690 3.840 47.899", "Ni 5.762 -0.005 49.183", "Si 7.690 7.696 50.514", "Si 5.763 1.919 50.516", "Ni 3.840 5.769 51.782", "Si 5.765 5.771 53.204", "Si 3.840 7.696 53.204", "Ni 1.915 3.846 54.531", "Si 3.841 7.683 45.255", "Si 1.909 1.910 45.266", "Ni 7.691 5.773 46.597", "Si 1.919 5.770 47.897", "Si 7.690 7.690 47.907", "Ni 5.763 3.839 49.176", "Si 7.690 3.843 50.511", "Si 5.764 5.766 50.513", "Ni 3.840 1.922 51.785", "Si 5.765 1.921 53.204", "Si 3.840 3.846 53.204", "Ni 1.915 7.695 54.531"]}, "notes_on_the_results": {"warnings": ["In r²SCAN a site about halfway to the interior of Si differs from the like site there by −0.12 eV, so that reference depends on its depth or its neighbours.", "In r²SCAN Al lies lower inside NiSi₂ than on any site that was found at the interface."]}, "run_times": ["r²SCAN relaxation in our DFT code, 18 runs (176 to 352 atoms): 195 to 540 s each on 16 vCPUs (AMD EPYC).", "search of the dopant's sites with the learned potential PET-MAD (176 atoms): 507 s on 16 vCPUs (Intel Xeon).", "r²SCAN single point in our DFT code, 25 runs (176 to 352 atoms): 89 to 750 s each on 16 vCPUs (AMD EPYC).", "HSE06 single point in our DFT code, 6 runs (176 atoms): 493 to 759 s each on 60 vCPUs (Intel Xeon).", "HSE06 single point in our DFT code, 6 runs (176 atoms): 352 to 400 s each on 32 vCPUs (AMD EPYC).", "r²SCAN single point in our DFT code, 3 runs (352 atoms): 355 to 538 s each on 32 vCPUs (AMD EPYC).", "r²SCAN band edges of a bulk crystal in our DFT code, 2 runs (2 atoms): 5 s each on 16 vCPUs (AMD EPYC).", "HSE06 band edges of a bulk crystal in our DFT code (2 atoms): 7 s on 16 vCPUs (AMD EPYC)."]}